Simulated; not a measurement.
{"formula": "CaMn2Ge2", "space_group": "I4/mmm", "property": "Bader charges", "method": {"name": "r²SCAN, with Bader's analysis of the density", "program": "our DFT code", "known_error": "In our tests on over 100 crystals, our DFT code's and VASP's mean charges of an element differed by 0.01 e in the median, and by about 0.3 e at most, in perchlorates, where our DFT code's match a calculation with all the electrons."}, "notes": ["A Bader charge is not an oxidation state: in a salt it's usually smaller, and in an alloy it also counts how the atoms share the space.", "Our own script averages the atoms' charges, and gives any maximum of the density on a bond between two like atoms of a non-metal or metalloid to those atoms.", "Electrons between the atoms, as in an electride, count as an atom's unless the density has a maximum there.", "The remaining notes are on the crystal's structure and ground state.", "r²SCAN can give a metal moments that are too large, or that the real one lacks, and can choose the wrong order.", "r²SCAN's large moments on Mn made several metals' volumes over 5% too large in our tests."], "structure": {"cell": {"a": 4.189, "c": 10.768}, "sites": [["Ca", "2a", 0, 0, 0], ["Mn", "4d", 0, 0.5, 0.25], ["Ge", "4e", 0, 0, 0.3826]], "relaxed_in": "r²SCAN", "starting_structure": "a measured one from the Crystallography Open Database"}, "values": {"mean_charges_e": {"Ca": 1.41, "Mn": 0.46, "Ge": -1.16}, "mean_basin_volumes_Å3": {"Ca": 14.0, "Mn": 15.1, "Ge": 25.1}}, "ground_state": {"method": "r²SCAN", "program": "our DFT code", "energy_above_hull_meV_per_atom": 0, "magnetic_order": "antiferromagnetic"}, "run_times": {"this_property": ["Our DFT code, r²SCAN single point with Bader charges (5 atoms, 864 k-points, spin-polarised): 21 s on 4 vCPUs (AMD EPYC)."]}}